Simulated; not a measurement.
{"material": "amorphous Zn₀.₈La₀.₂O₁.₁ on monolayer MoSe₂", "family": "amorphous insulators on monolayer channels", "design": {"channel": "MoSe2", "host": "Zn", "guest": "La", "share": 0.2, "nitrogen": 0}, "what": "one cell of amorphous Zn₀.₈La₀.₂O₁.₁", "formula": "La12Zn48O66", "method": "Quenched from the melt with the learned potential PET-MAD, which also gave the vibrations, and relaxed with its cell in r²SCAN (our DFT code). The gap with vibrations is from one snapshot, so its difference from the gap at rest is noisy. A gap is at Γ. It passes over one filled level for every 20 anions, and up to as many empty ones that are spread over fewer than ten atoms. The optical permittivity is from r²SCAN in VASP.", "check_against_measurements": {"summary": "This method failed its check, against 20 barriers for holes by photoemission on MoS₂ and WS₂ of one or more layers. A change of insulator was 1.31 eV off (root mean square), where 0.5 was allowed and predicting no change gives 1.28. The values were 1.0 eV off, and the worst, one each of TiO₂ and ZnO, 2.5 eV. Three changes of channel on silica were 0.95 eV off, against 0.57. Six conduction edges by internal photoemission were from 0.4 eV too low to 1.4 eV too high. These figures are from before hydrogen was tethered to the anions in the melt. The channel's gap, which the barrier for electrons subtracts, is unchecked, as are the density, the permittivity and the bonds.", "properties": {}}, "caveats": ["By our own rule, a cell is partly crystallised if its cations' strongest Bragg peak is over half a perfect crystal's. Glassy ones have 0.15 to 0.4 of it, and some lie between.", "The hybrid's gaps of these glasses can miss those of real films by about 2 eV either way. Silica's is 9.9 eV against a measured 8.9 (Afanas'ev and Stesmans, 2000)."], "quench_ps": 14.4, "partly_crystallised": false, "density_g_cm3": 5.637, "optical_permittivity_zz": 4.035, "gap_ev": {"r2scan": 1.895, "hse06": 3.033, "dielectric_dependent_pbe0": 3.739, "dielectric_dependent_pbe0_with_vibrations": 3.416}, "cations": {"La": {"anions_around": 6.667, "median_bond_angstrom": 2.509}, "Zn": {"anions_around": 3.896, "median_bond_angstrom": 1.974}}, "largest_force_left_ev_angstrom": 0.048, "structure_from_learned_potential": {"lattice_angstrom": [[11.985, 0.0, 0.0], [0.0, 11.985, 0.0], [0.0, 0.0, 11.985]], "sites_fractional": [["Zn", 0.6704, 0.2012, 0.2788], ["Zn", 0.8559, 0.5974, 0.2306], ["Zn", 0.6451, 0.6391, 0.2729], ["O", 0.384, 0.9364, 0.2908], ["O", 0.7871, 0.178, 0.3868], ["O", 0.0178, 0.1577, 0.421], ["La", 0.2482, 0.7682, 0.8209], ["O", 0.6672, 0.363, 0.274], ["O", 0.3268, 0.4329, 0.1101], ["O", 0.3799, 0.7047, 0.9735], ["Zn", 0.5252, 0.1728, 0.0488], ["Zn", 0.4632, 0.8384, 0.9752], ["O", 0.8271, 0.572, 0.7555], ["O", 0.2444, 0.5089, 0.3498], ["Zn", 0.3552, 0.3459, 0.9715], ["Zn", 0.4297, 0.7732, 0.2902], ["Zn", 0.168, 0.2139, 0.3988], ["O", 0.9273, 0.1711, 0.1528], ["Zn", 0.0306, 0.6537, 0.0951], ["O", 0.7936, 0.9718, 0.5163], ["Zn", 0.9075, 0.2806, 0.4139], ["Zn", 0.323, 0.2525, 0.684], ["O", 0.8357, 0.3311, 0.5596], ["Zn", 0.9581, 0.0477, 0.5299], ["O", 0.6167, 0.5167, 0.8817], ["O", 0.3675, 0.1595, 0.0984], ["O", 0.5184, 0.9499, 0.07], ["O", 0.9874, 0.9266, 0.0116], ["Zn", 0.3694, 0.8091, 0.5757], ["O", 0.5975, 0.761, 0.9071], ["O", 0.0831, 0.6708, 0.3944], ["Zn", 0.9959, 0.0868, 0.2706], ["O", 0.846, 0.3857, 0.0046], ["Zn", 0.4872, 0.6084, 0.9126], ["O", 0.6682, 0.1883, 0.1156], ["Zn", 0.0626, 0.8212, 0.6353], ["O", 0.1277, 0.4135, 0.9664], ["O", 0.5222, 0.1063, 0.899], ["O", 0.66, 0.7599, 0.6445], ["O", 0.1556, 0.27, 0.2492], ["O", 0.588, 0.7925, 0.2916], ["La", 0.5397, 0.631, 0.5188], ["Zn", 0.1009, 0.3874, 0.5371], ["O", 0.8166, 0.8332, 0.8365], ["Zn", 0.1343, 0.268, 0.8902], ["Zn", 0.3813, 0.0019, 0.143], ["Zn", 0.2211, 0.0026, 0.5745], ["Zn", 0.0824, 0.5204, 0.3233], ["O", 0.1347, 0.1101, 0.9476], ["La", 0.7571, 0.6525, 0.944], ["La", 0.7257, 0.1727, 0.5759], ["Zn", 0.5084, 0.3978, 0.8375], ["O", 0.5486, 0.2401, 0.4901], ["O", 0.9845, 0.2677, 0.8334], ["Zn", 0.9389, 0.287, 0.6787], ["Zn", 0.318, 0.4158, 0.453], ["O", 0.1209, 0.9915, 0.2271], ["O", 0.2749, 0.9172, 0.0341], ["La", 0.0276, 0.5199, 0.8283], ["O", 0.719, 0.5918, 0.1342], ["O", 0.9964, 0.4176, 0.4167], ["Zn", 0.5096, 0.9595, 0.3943], ["La", 0.8587, 0.5257, 0.5412], ["O", 0.8067, 0.1083, 0.9174], ["O", 0.9928, 0.5172, 0.188], ["O", 0.2786, 0.0927, 0.4429], ["La", 0.944, 0.7972, 0.3973], ["La", 0.017, 0.335, 0.1174], ["O", 0.3106, 0.6928, 0.2232], ["Zn", 0.3618, 0.5352, 0.2332], ["Zn", 0.6681, 0.9127, 0.5945], ["O", 0.9148, 0.1242, 0.6622], ["O", 0.5156, 0.3283, 0.9857], ["O", 0.071, 0.8648, 0.7932], ["Zn", 0.7686, 0.0147, 0.3612], ["Zn", 0.8966, 0.8846, 0.1391], ["O", 0.6251, 0.0422, 0.7021], ["Zn", 0.8034, 0.1009, 0.0856], ["O", 0.9343, 0.7271, 0.5935], ["Zn", 0.7101, 0.4596, 0.7478], ["La", 0.6694, 0.964, 0.9053], ["O", 0.2354, 0.8531, 0.6405], ["Zn", 0.2385, 0.9951, 0.3217], ["Zn", 0.4641, 0.0079, 0.6837], ["Zn", 0.3313, 0.5426, 0.7064], ["O", 0.4062, 0.4821, 0.5711], ["Zn", 0.968, 0.8072, 0.9028], ["O", 0.1876, 0.6025, 0.7507], ["La", 0.9772, 0.0501, 0.8401], ["La", 0.3269, 0.0698, 0.8965], ["O", 0.9475, 0.6557, 0.9504], ["Zn", 0.6278, 0.9147, 0.1885], ["O", 0.0146, 0.436, 0.6561], ["Zn", 0.5923, 0.198, 0.7944], ["O", 0.6161, 0.0371, 0.3077], ["O", 0.7866, 0.6274, 0.3778], ["O", 0.2885, 0.2627, 0.8479], ["O", 0.8947, 0.9555, 0.2894], ["Zn", 0.8164, 0.7411, 0.7017], ["Zn", 0.2379, 0.6748, 0.3854], ["O", 0.3891, 0.311, 0.3383], ["Zn", 0.5396, 0.7748, 0.7554], ["O", 0.498, 0.9158, 0.5457], ["O", 0.1649, 0.6651, 0.0077], ["O", 0.4315, 0.8988, 0.8124], ["O", 0.0715, 0.9375, 0.5179], ["Zn", 0.305, 0.2836, 0.1954], ["O", 0.7182, 0.2967, 0.7733], ["O", 0.936, 0.7395, 0.1957], ["O", 0.5092, 0.5502, 0.3227], ["La", 0.6727, 0.3967, 0.0852], ["O", 0.6505, 0.4872, 0.5955], ["O", 0.2339, 0.3027, 0.5446], ["Zn", 0.8277, 0.2708, 0.8952], ["Zn", 0.534, 0.3731, 0.583], ["Zn", 0.4099, 0.1843, 0.4437], ["O", 0.3771, 0.7233, 0.4426], ["O", 0.4817, 0.296, 0.7159], ["Zn", 0.5298, 0.3874, 0.3366], ["Zn", 0.2675, 0.7621, 0.0889], ["Zn", 0.2481, 0.5276, 0.995], ["Zn", 0.1249, 0.9934, 0.0676], ["O", 0.372, 0.4946, 0.864], ["O", 0.3205, 0.0861, 0.6838], ["O", 0.7513, 0.9389, 0.0877], ["O", 0.423, 0.6872, 0.6861]]}, "structure_after_r2scan": {"lattice_angstrom": [[12.066, -0.15, -0.185], [-0.15, 12.0, 0.071], [-0.185, 0.071, 11.931]], "sites_fractional": [["Zn", 0.6698, 0.1993, 0.2746], ["Zn", 0.8562, 0.5979, 0.2268], ["Zn", 0.6467, 0.6365, 0.2733], ["O", 0.3833, 0.9354, 0.291], ["O", 0.7884, 0.1791, 0.3835], ["O", 0.0181, 0.16, 0.4198], ["La", 0.2471, 0.7672, 0.8185], ["O", 0.6617, 0.3601, 0.2708], ["O", 0.3296, 0.4326, 0.1121], ["O", 0.3786, 0.6991, 0.9738], ["Zn", 0.5265, 0.1738, 0.0482], ["Zn", 0.4627, 0.8339, 0.9764], ["O", 0.8267, 0.5739, 0.7538], ["O", 0.2414, 0.5104, 0.3502], ["Zn", 0.3558, 0.3482, 0.9732], ["Zn", 0.4347, 0.7743, 0.2901], ["Zn", 0.1688, 0.2145, 0.4022], ["O", 0.9316, 0.1721, 0.1504], ["Zn", 0.0312, 0.6551, 0.0954], ["O", 0.7863, 0.9779, 0.5196], ["Zn", 0.9098, 0.2815, 0.4151], ["Zn", 0.3204, 0.2528, 0.6856], ["O", 0.8358, 0.3307, 0.5576], ["Zn", 0.9566, 0.0502, 0.5296], ["O", 0.6181, 0.5163, 0.8798], ["O", 0.3717, 0.1582, 0.1007], ["O", 0.5176, 0.9473, 0.0703], ["O", 0.9864, 0.9251, 0.0103], ["Zn", 0.3656, 0.8084, 0.5741], ["O", 0.594, 0.7594, 0.9084], ["O", 0.0877, 0.6773, 0.393], ["Zn", 0.0008, 0.0863, 0.2701], ["O", 0.8497, 0.3878, 0.002], ["Zn", 0.4887, 0.608, 0.913], ["O", 0.6729, 0.1868, 0.1118], ["Zn", 0.0597, 0.8228, 0.6344], ["O", 0.1317, 0.4096, 0.9693], ["O", 0.523, 0.1067, 0.8992], ["O", 0.6547, 0.762, 0.6456], ["O", 0.1599, 0.2649, 0.2485], ["O", 0.5915, 0.7888, 0.2897], ["La", 0.5346, 0.6302, 0.523], ["Zn", 0.101, 0.392, 0.5434], ["O", 0.8157, 0.8352, 0.8343], ["Zn", 0.136, 0.2651, 0.8925], ["Zn", 0.3853, 0.9997, 0.1419], ["Zn", 0.2176, 0.0027, 0.5742], ["Zn", 0.0798, 0.5261, 0.3272], ["O", 0.137, 0.1048, 0.9406], ["La", 0.7565, 0.6543, 0.9416], ["La", 0.7247, 0.1732, 0.5719], ["Zn", 0.5081, 0.3966, 0.8382], ["O", 0.5482, 0.2423, 0.4929], ["O", 0.9842, 0.269, 0.8365], ["Zn", 0.9398, 0.2884, 0.6798], ["Zn", 0.3155, 0.4152, 0.4532], ["O", 0.1209, 0.9914, 0.2246], ["O", 0.2741, 0.9149, 0.0314], ["La", 0.0241, 0.5165, 0.8345], ["O", 0.717, 0.5908, 0.133], ["O", 0.9969, 0.4206, 0.4194], ["Zn", 0.5086, 0.9651, 0.3953], ["La", 0.8565, 0.5258, 0.5408], ["O", 0.8061, 0.1071, 0.9157], ["O", 0.9909, 0.5186, 0.1888], ["O", 0.2793, 0.0924, 0.4423], ["La", 0.9458, 0.7945, 0.3941], ["La", 0.0217, 0.3379, 0.1222], ["O", 0.3147, 0.6914, 0.2219], ["Zn", 0.3616, 0.5335, 0.2375], ["Zn", 0.6632, 0.9153, 0.5965], ["O", 0.9176, 0.1264, 0.6608], ["O", 0.5152, 0.3298, 0.9889], ["O", 0.0717, 0.8648, 0.7925], ["Zn", 0.772, 0.0154, 0.3606], ["Zn", 0.8971, 0.8865, 0.1383], ["O", 0.6232, 0.0449, 0.7035], ["Zn", 0.805, 0.101, 0.0853], ["O", 0.9296, 0.7283, 0.5911], ["Zn", 0.7099, 0.4595, 0.7486], ["La", 0.6666, 0.9646, 0.9051], ["O", 0.2331, 0.8501, 0.6355], ["Zn", 0.2414, 0.9952, 0.3188], ["Zn", 0.4618, 0.0097, 0.6836], ["Zn", 0.328, 0.541, 0.7084], ["O", 0.4037, 0.4795, 0.5762], ["Zn", 0.9693, 0.8056, 0.9009], ["O", 0.188, 0.5974, 0.7579], ["La", 0.9725, 0.0488, 0.8393], ["La", 0.3276, 0.0699, 0.8952], ["O", 0.9458, 0.6548, 0.9494], ["Zn", 0.6297, 0.914, 0.1894], ["O", 0.014, 0.4389, 0.6588], ["Zn", 0.5935, 0.1969, 0.792], ["O", 0.617, 0.0361, 0.3074], ["O", 0.7934, 0.628, 0.3745], ["O", 0.2878, 0.2626, 0.8482], ["O", 0.8948, 0.9557, 0.291], ["Zn", 0.8144, 0.7427, 0.699], ["Zn", 0.241, 0.6772, 0.3783], ["O", 0.3874, 0.3134, 0.3423], ["Zn", 0.5354, 0.7764, 0.7547], ["O", 0.4931, 0.9213, 0.5464], ["O", 0.163, 0.6609, 0.0085], ["O", 0.4309, 0.8979, 0.8117], ["O", 0.0671, 0.9414, 0.5188], ["Zn", 0.3073, 0.2805, 0.1953], ["O", 0.7188, 0.2972, 0.7714], ["O", 0.9378, 0.7403, 0.1916], ["O", 0.5109, 0.5488, 0.3285], ["La", 0.6785, 0.3948, 0.0823], ["O", 0.6508, 0.4876, 0.5928], ["O", 0.2286, 0.303, 0.5466], ["Zn", 0.8303, 0.27, 0.8956], ["Zn", 0.5321, 0.3737, 0.5865], ["Zn", 0.409, 0.1851, 0.4468], ["O", 0.3801, 0.7257, 0.4413], ["O", 0.4802, 0.2944, 0.718], ["Zn", 0.5319, 0.3857, 0.3406], ["Zn", 0.269, 0.7601, 0.0865], ["Zn", 0.251, 0.529, 0.9959], ["Zn", 0.1276, 0.9897, 0.0644], ["O", 0.3761, 0.4922, 0.8656], ["O", 0.3193, 0.086, 0.6841], ["O", 0.7512, 0.939, 0.0891], ["O", 0.4183, 0.6866, 0.6863]]}, "run_times": ["r²SCAN and HSE06 on the channel in our DFT code, 2 runs (3 to 12 atoms): 10 to 58 s each on 16 vCPUs (AMD EPYC).", "melt, quench and vibrations of the glass with PET-MAD, 6 runs (126 atoms): 1,980 to 3,028 s each on 4 vCPUs (AMD EPYC).", "r²SCAN relaxation of the glass in our DFT code, 6 runs (126 atoms): 146 to 790 s each on 16 vCPUs (AMD EPYC).", "levels of the glass in our DFT code, once with HSE06 and twice with dielectric-dependent PBE0, 6 runs (126 atoms): 514 to 876 s each on 16 vCPUs (AMD EPYC).", "melt and quench of the film with PET-MAD, 16 runs (159 atoms): 1,170 to 3,720 s each on 4 vCPUs (AMD EPYC, Intel Xeon).", "relaxation of the sheet on the film with PET-MAD and D3, 16 runs (195 atoms): 300 to 738 s each on 4 vCPUs (AMD EPYC, Intel Xeon).", "r²SCAN+rVV10 relaxation of the stack in our DFT code, 16 runs (195 atoms): 84 to 333 s each on 16 vCPUs (AMD EPYC, Intel Xeon)."]}